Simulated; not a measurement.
{"formula": "Ba3Sc2O5F2", "space_group": "I4/mmm", "property": "band gap under pressure", "method": {"name": "r²SCAN, from cells of slightly less and more volume with the shape and atoms relaxed, at 0 K", "program": "dft", "known_error": "In our tests of r²SCAN on nine mostly stiff crystals without moments, the gap's dE/d ln V was on average 1.0 eV from the measured one and its dE/dP 7 meV per GPa, though a soft crystal's error per GPa can be many times that."}, "notes": ["The remaining notes are on the crystal's structure and ground state.", "The gap in r²SCAN is typically 20 to 30% too narrow, by our tests."], "caution": "Some of these results are doubtful; see the notes after them.", "values": {"gap_slope_with_pressure_meV_per_GPa": -9.2, "gap_slope_with_log_volume_eV": 0.91, "least_direct_gap_slope_with_log_volume_eV": 1.68, "hydrostatic_bulk_modulus_GPa": 98.5}, "structure": {"cell": {"a": 4.154, "c": 22.146}, "sites": [["Ba", "2a", 0, 0, 0], ["Ba", "4e", 0, 0, 0.1755], ["Sc", "4e", 0, 0, 0.4097], ["O", "2b", 0, 0, 0.5], ["O", "8g", 0, 0.5, 0.1014], ["F", "4e", 0, 0, 0.2998]], "relaxed_in": "r²SCAN", "starting_structure": "a calculated one, made by putting other elements into a structure from the Materials Project or the Crystallography Open Database and relaxing it with the learned potential PET-OMat"}, "ground_state": {"method": "r²SCAN", "program": "dft", "energy_above_hull_meV_per_atom": 0, "band_gap_eV": 4.45, "magnetic_order": "none"}, "notes_on_the_results": {"notes": ["With 2% less and more volume (steps of 0.02 in ln V), and the shape and atoms relaxed, the pressure changes by +2.08 and −1.86 GPa, which is a bulk modulus of 98.5 GPa. Each 1% of volume changes a by 0.27% and c by 0.47%.", "The r²SCAN gap changes by −17 meV when squeezed and by +20 meV when stretched, so dE/d ln V is 0.91 eV and dE/dP is −9.2 meV per GPa.", "The least direct gap changes by −34 meV when squeezed and by +34 meV when stretched, so its dE/d ln V is 1.68 eV and its dE/dP is −17.1 meV per GPa.", "A slope of under 1 eV in the volume is within the method's error, so even its sign is unsure."]}, "run_times": {"this_property": ["r²SCAN relaxation in a fixed cell, 5 runs (12 atoms, 243 k-points): from 8 s (3 steps) to 15 s (6 steps) on 16 vCPUs (AMD EPYC), summing to 55 s.", "r²SCAN single point with band energies, 3 runs (12 atoms): from 10 s (64 k-points, bands at 28 k-points) to 10 s (49 k-points, bands at 27 k-points) on 4 vCPUs (AMD EPYC), summing to 30 s.", "Together these used 17 vCPU-minutes."]}}